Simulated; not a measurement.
{"step": "CH4* → CH3* + H*", "face": "Al₃Sc(111)", "about": "Part of a network of reactions for the thermal atomic layer deposition of Al3Sc on itself. The slab was cut from the crystal at rev-vdW-DF2's lattice (a = 4.094 Å), and is 7.3 Å thick, with its lowest 50% of atoms held and Al and Sc outermost. In rev-vdW-DF2 it had the lowest surface energy of 9 endings of 5 low-index faces that aren't polar, each in its smallest cell, at chemical potentials midway between those of the film's equilibria with its two neighbouring solids. In rev-vdW-DF2's tests of this slab with Cl, CO and an adatom, a finer k-mesh than the energies' moved an energy of adsorption by up to 0.03 eV (2.3%), a wider cell (where the site was the same) by 0.04 eV (2.8%), and more held layers by 0.11 eV (7.6%), where the percentages are of those energies' mean size.", "method": "Plane-wave PAW DFT in our DFT code. rev-vdW-DF2 made the structures and vibrations, from starts that learned potentials proposed, and r²SCAN+rVV10, optB88-vdW and RPBE are single points on those structures. optB88-vdW is close kin to rev-vdW-DF2, so their agreement shows little, and RPBE has no dispersion, so it binds large fragments too weakly. A star marks what is adsorbed. Each fragment is alone in its cell on a clean face, where a film that grows is crowded and rough. Energies are electronic, with no zero-point energy unless they say so. The slab is Al48Sc16, with its lowest 32 atoms held, in a cell of 1.16 nm² by 25 Å, with a dipole correction. Its k-mesh is 2×2 shifted for structures and 3×3 shifted for energies, which are extrapolated from a Gaussian smearing of 0.2 eV. Each energy had a search for lower electronic states. rev-vdW-DF2's also tested for a magnet, and the other methods have spin only where it found one. Wavenumbers are with the slab held still, so by the reduced mass the stretch of a bond to one of its atoms is too low, by up to about half where that atom is much the lighter. Reactants and products are each at their lowest found, and apart, from runs that aren't among those timed here. Free molecules and solids were relaxed in rev-vdW-DF2 too, in cells and meshes of their own, and each method has one cutoff for them and the slab. Atoms count as bonded within 1.22 times the sum of their covalent radii plus 0.1 Å, and hollows of different stacking aren't told apart.", "search": "The learned potential PET-MAD began 18 scans and 40 guesses with the bonds half made, and refined the lowest, which it also tried at 24 other places. Another learned potential climbed from 32 copies of the lowest tops. DFT tried 4 of the lowest paths, and a lower one may exist. Moves between sites and conformers are taken to be faster than the step. One calculator jumped between all these structures, which is the likely cause of any warning on its trajectory's energy.", "known_errors": ["Against 15 barriers of small molecules on Ru, Rh, Ir and NiAl, derived from measurements (three are those of functionals that match molecular beams, one of them RPBE), the mean absolute error was 0.41 eV (46% of the mean size) in rev-vdW-DF2, 0.50 (55%) in r²SCAN+rVV10, 0.35 (39%) in optB88-vdW and 0.16 (18%) in RPBE. On average rev-vdW-DF2 put the 7 from the gas 0.56 eV (77%) too low, the 5 splittings on the surface 0.29 eV (31%) too low and the 3 recombinations 0.28 eV (22%) too high. In rev-vdW-DF2, 29 differences between them of over 0.2 eV (0.87 on average) were 58% off, and 86% had the right sign. So rev-vdW-DF2 missed our pass mark (0.2 eV and 25%, with differences under 50% off and 85% right in sign). RPBE met it. Trends between faces are barely tested. No measured case had a halogen, a precursor or a large ligand, or was on Mo or a silicide.", "A random 162 steps were searched again on PET-MAD alone, about three times as hard and from another seed. In rev-vdW-DF2 its top was over 0.1 eV lower (about 14% of a typical barrier) in 24, and that much higher in 11. Only 10 of the lower ones were converged saddles that lead to the products, and those were at most 0.5 eV lower.", "As a test of the program alone, VASP made r²SCAN+rVV10 single points on the same structures for 1099 steps of smaller fragments without spin. Its barriers differed from our DFT code's by a mean 0.004 eV (0.6% of their mean size), and by at most 0.03."], "outcome": "The top is a saddle that was converged on DFT's forces, with a negative curvature along its mode. DFT relaxations from its two sides gave the structures before and after it. Those could stop at 0.05 eV/Å, so either may be a shelf and no true minimum.", "top_above_the_reactants_eV": {"rev-vdW-DF2": 1.37, "r²SCAN+rVV10": 1.45, "optB88-vdW": 1.38, "RPBE": 1.56, "range": "0.19 eV, 13% of their mean size (0.08 eV without RPBE)"}, "top_above_the_free_molecule_eV": {"rev-vdW-DF2": 1.18, "r²SCAN+rVV10": 1.25, "optB88-vdW": 1.16, "RPBE": 1.65, "range": "0.49 eV, 37% of their mean size (0.09 eV without RPBE)", "signs": "agree"}, "reaction_energy_eV": {"rev-vdW-DF2": 0.04, "r²SCAN+rVV10": -0.02, "optB88-vdW": 0.05, "RPBE": 0.32, "range": "0.34 eV, 316% of their mean size (0.07 eV without RPBE)", "signs": "too near zero to tell"}, "rates": {"about": "By transition-state theory, at kT/h over the highest in free energy of the top and the two sides, with no tunnelling, diffusion or count of equivalent paths. Where two fragments meet, a constant is per site, and is to be multiplied by both coverages. The adsorbate's atoms vibrate harmonically on a rigid slab, with imaginary modes and those under 50 cm⁻¹ raised to that, which understates the entropy of what is loosely bound.", "°C": [200, 300, 400], "forward": {"rev-vdW-DF2_zero_point_change_to_the_top_eV": -0.19, "rev-vdW-DF2_prefactor_over_the_top_at_300_°C_per_s": "3.5e+11", "log10_rate_constant_per_s": {"rev-vdW-DF2": [-1.0, 1.2, 2.7], "r²SCAN+rVV10": [-1.9, 0.4, 2.1], "optB88-vdW": [-1.1, 1.1, 2.7], "RPBE": [-3.0, -0.5, 1.3], "range": [2.0, 1.7, 1.4], "range_without_RPBE": [0.9, 0.8, 0.6]}}, "backward": {"rev-vdW-DF2_zero_point_change_to_the_top_eV": -0.07, "rev-vdW-DF2_prefactor_over_the_top_at_300_°C_per_s": "6.4e+13", "log10_rate_constant_per_s": {"rev-vdW-DF2": [0.3, 2.8, 4.5], "r²SCAN+rVV10": [-1.3, 1.5, 3.4], "optB88-vdW": [0.3, 2.7, 4.5], "RPBE": [1.3, 3.6, 5.2], "range": [2.6, 2.1, 1.8], "range_without_RPBE": [1.6, 1.3, 1.1]}}, "from_the_gas": {"about": "Of an ideal gas that is trapped at every collision, and then either leaves or takes this step, on 15 sites a nm².", "collisions_per_site_and_s_at_10_Pa": [20000.0, 18000.0, 17000.0], "log10_chance_per_collision": {"rev-vdW-DF2": [-12.5, -10.5, -9.0], "r²SCAN+rVV10": [-13.3, -11.1, -9.5], "optB88-vdW": [-12.4, -10.3, -8.9], "RPBE": [-17.6, -14.7, -12.6], "range": [5.2, 4.4, 3.7], "range_without_RPBE": [0.9, 0.8, 0.6]}}}, "in_rev-vdW-DF2": {"apart": {"CH4*": "no bond to the slab", "CH3*": "C to 1 Al and 1 Sc; H to 1 Sc", "H*": "H to 2 Al and 1 Sc"}, "along_the_path": {"before": {"eV_against_the_top_on_the_structures_mesh": -1.38, "parting_C1–H4_Å": 1.1, "bonded": "no bond to the slab"}, "top": {"eV_against_the_top_on_the_structures_mesh": 0.0, "parting_C1–H4_Å": 1.77, "bonded": "C to 1 Sc; H to 1 Al and 1 Sc"}, "after": {"eV_against_the_top_on_the_structures_mesh": -1.26, "parting_C1–H4_Å": 3.51, "bonded": "C to 1 Al and 1 Sc; H to 2 Al and 1 Sc; H to 1 Sc"}}, "at_the_top": {"bonds_to_the_slab_Å": {"C1–Sc(s)": [2.34], "H4–Al(s)": [1.82], "H4–Sc(s)": [1.94]}, "own_bonds_Å": {"C1–H2": 1.1, "C1–H3": 1.11, "C1–H5": 1.1}, "bader_charge_e": -0.93, "bader_charges_e": {"C1": -0.36, "H2": 0.0, "H3": -0.02, "H4": -0.56, "H5": 0.01}, "work_function_eV": {"clean": 4.43, "with_it": 4.47}, "d_band_centre_of_the_bonded_atoms_when_clean_eV": 1.95, "largest_move_of_a_slab_atom_Å": 0.27, "wavenumbers_cm-1": "725i 64 99 181 287 318 605 713 1057 1291 1351 1385 2858 2995 3044", "structure_Å": "C1 0.00 0.00 2.40; H2 -0.21 0.97 2.87; H3 1.09 -0.20 2.45; H4 -1.31 0.15 1.22; H5 -0.53 -0.80 2.94; Sc(s) 0.25 -0.01 0.07; Al(s) -2.62 -0.03 -0.03"}}, "notes": ["No barrier was sought between the gas and its adsorbed state."], "run_times": ["a search for a fragment's poses with the learned potential PET-MAD (69 atoms): 128 s on 16 vCPUs (AMD EPYC).", "a search for a step's saddles with the learned potential PET-MAD (69 atoms): 1,291 s on 16 vCPUs (AMD EPYC).", "rev-vdW-DF2 search for a saddle and its ends in our DFT code, with the learned potential PET-MAD choosing the steps, 2 runs (69 atoms): 420 to 690 s each on 16 vCPUs (AMD EPYC).", "rev-vdW-DF2 relaxation of a slab in our DFT code (64 atoms): 17 s on 16 vCPUs (AMD EPYC).", "rev-vdW-DF2 single point on a slab in our DFT code, with a search for lower electronic states, 3 runs (64 to 69 atoms): 14 to 186 s each on 16 vCPUs (AMD EPYC).", "r²SCAN+rVV10 single point on a slab in our DFT code, with a search for lower electronic states, 2 runs (64 to 69 atoms): 59 to 110 s each on 16 vCPUs (AMD EPYC).", "optB88-vdW single point on a slab in our DFT code, with a search for lower electronic states, 2 runs (64 to 69 atoms): 23 to 41 s each on 16 vCPUs (AMD EPYC).", "RPBE single point on a slab in our DFT code, with a search for lower electronic states, 2 runs (64 to 69 atoms): 12 to 29 s each on 16 vCPUs (AMD EPYC).", "searches for saddles and their ends with a learned potential, and not DFT (69 atoms): 26 s on one shared H100.", "rev-vdW-DF2 force constants of an adsorbate by finite differences in our DFT code (69 atoms): 416 s on 16 vCPUs (AMD EPYC)."]}